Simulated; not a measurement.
{"property": "core-level binding energies and their shifts (XPS)", "surface": "bare Ru(0001)", "species": "CO2 (carbon dioxide), adsorbed whole. Its C is bonded to 3 Ru of the surface; 2 of its O are each bonded to 1 Ru of the surface.", "structure_from": "r²SCAN+rVV10 in our DFT code relaxed it, after a search with a learned potential. It's the lowest structure found in which the adsorbate stays whole, and its reactions, which may lead lower, weren't searched for. In that functional it lies at -0.70 eV from the clean slab and the free adsorbate.", "series": ["Core levels after adsorption of oxidants on bare Ru(0001), changing the oxidant", "Core levels after adsorption of CO2 on the close-packed faces of bare metals, changing the metal", "Core levels after adsorption of CO2 on the metals, nitrides and oxides that meet in selective deposition, changing the surface", "Core levels after adsorption of CO2 on Ru(0001), changing how the surface is ended"], "slab": "The slab was cut from the bulk crystal, with 4 atomic layers. The lowest 2 are held at the bulk's places. Here its cell has 64 Ru, 2 O and C in all, on 1.01 nm², which makes 0.99 of the added species per nm².", "definition": "A binding energy is the energy that takes one electron out of that atom's core shell, with the other electrons relaxed and the nuclei held, as in the main line of an X-ray photoelectron spectrum (XPS). It counts from the Fermi level. For a shift from a gas, the clean face's work function is added. A shift is this line less the other, so that a positive one is a higher binding energy. Its initial-state part is the change in the depth of the shell's Kohn–Sham level without a hole, and its final-state part is the rest, which is negative where the hole is better screened. Satellites, multiplets and vibrations are left out.", "method": "Plane-wave PAW DFT in VASP 6.6.1, in r²SCAN, RPBE and PBEsol, all on that one structure, with a cutoff of 450 eV, real-space projectors, Gaussian smearing of 0.15 eV, a shifted 3×3 mesh, and the Coulomb kernel cut off across the vacuum. The PAW files are Ru, O and C. Each energy is the difference of two self-consistent total energies, with and without the hole (ΔSCF). The hole is spherical and has no spin, and the rest of the core is frozen. The runs have no spin. The electron goes to the Fermi level. Our own classical correction, for a charge and its mirror image with the calculated dipole, takes out the repulsion of the hole's periodic images. Charges are Bader's, from critic2, and count the hole's own. They're only a rough guide to a shift, since a hole makes its atom's basin swell, and the border between two atoms of one element moves easily. So a species' gain of Bader electrons overstates what the hole draws from the slab, most of all where its atom is bonded to the surface. A bond here is a distance within about 0.4 Å of the sum of two covalent radii.", "scale": "The calculation gives only differences, so each functional is made to match one measured line of each element, which no shift depends on: O 1s at 539.9 eV in H2O gas (as given by Ozaki et al., 2016); C 1s at 290.84 eV in CH4 gas (as given by Wang and Chong, 2025); Ru 3d5/2 at 280 eV from the Fermi level in ruthenium (as given by the X-Ray Data Booklet).", "known_errors": "Our lab check was on faces of metals, clean and with atoms or small molecules. r²SCAN missed 19 measured shifts of the substrate's own top atoms by 0.07 eV on average, or 20% of their mean size (RPBE by 0.06 eV and PBEsol by 0.06 eV), and by 0.1 at most, and had the right sign in 15 of the 15 of 0.2 eV or more. It missed 34 binding energies by 0.20 eV on average, or 0.05% (RPBE by 0.26 eV and PBEsol by 0.27 eV), and by 0.7 at most. In a change of those from one species or surface to another it missed by 0.29 eV, or 23% of the changes' mean size. That met our own marks. On the molecules by which we chose the PAW files, r²SCAN's shifts differed on average from those of all-electron PySCF, whose whole core relaxes, by 0.03 eV for O (2%; 8 molecules; 0.05 eV in the final-state part alone), 0.05 eV for C (1%; 10 molecules; 0.03 eV in the final-state part alone) and 0.34 eV for Ru (5%; 3 molecules; 0.07 eV in the final-state part alone). In tests on Al, Cu or Ru, a line moved by 0.02 eV on average and 0.07 at most with the holes twice as far apart, at the same coverage (6 holes, in PBEsol); by 0.01 eV on average and 0.02 at most with a finer k-mesh (6 holes, in PBEsol); by 0.04 eV on average and 0.14 at most with a cutoff of 600 eV and exact projectors (6 holes, in r²SCAN). At the top of a tall species the holes' distance moved one by 0.11 eV. No thicker slab of a metal was tested. No shift of a surface species from a free molecule was checked against measurements, and such a one also has the error of the face's vacuum level. The lines are for this coverage, and include the field of the species in the other cells. In three PBEsol tests outside metals, a quarter of the coverage moved a line by 0.14 to 0.37 eV, or 14 to 27% of the species' change to the vacuum level. A line also depends on its structure: bonds 0.02 Å shorter moved one molecule's Hf 4f by 0.22 eV.", "substrate": {"about": "Its own lines are of a hole in a supercell of 96 atoms of the bulk crystal, at the slab's calculated lattice. The scales' crystals have lattices of their own, so even a pure metal's line can differ a little from the one that sets its scale.", "binding_energy_eV": {"Ru 3d5/2": {"r²SCAN": 279.99, "RPBE": 280.0, "PBEsol": 279.99}}, "clean_face's_work_function_eV": {"r²SCAN": 5.05, "RPBE": 4.87, "PBEsol": 5.17}, "work_function_with_the_species_in_r²SCAN_eV": 5.44}, "lines": [{"line": "O 1s", "atom": "O1", "which_is": "O in CO2, bonded to C, and to Ru of the surface", "atoms_like_it_with_itself": 2, "bond_lengths_ang": {"C": [1.29], "surface Ru": [2.12]}, "height_over_the_clean_face's_outermost_heavy_atom_ang": 2.0, "binding_energy_eV": {"r²SCAN": 530.23, "RPBE": 530.3, "PBEsol": 530.44}, "shifts": [{"from": "free CO2's O bonded to C", "eV": {"r²SCAN": -6.16, "RPBE": -6.09, "PBEsol": -5.81}, "initial-state_part_in_r²SCAN_eV": -1.19, "final-state_part_in_r²SCAN_eV": -4.97}], "in_r²SCAN": {"bader_charge_without_and_with_the_hole_e": [-1.09, -0.73], "species'_gain_of_bader_electrons_with_the_hole": 0.76, "correction_for_the_hole's_images_already_included_eV": -0.01}}, {"line": "C 1s", "atom": "C2", "which_is": "C in CO2, bonded to 2 O, and to 3 Ru of the surface", "atoms_like_it_with_itself": 1, "bond_lengths_ang": {"O": [1.29, 1.29], "surface Ru": [2.08, 2.36, 2.36]}, "height_over_the_clean_face's_outermost_heavy_atom_ang": 1.6, "binding_energy_eV": {"r²SCAN": 286.15, "RPBE": 286.11, "PBEsol": 286.29}, "shifts": [{"from": "free CO2's C bonded to 2 O", "eV": {"r²SCAN": -6.43, "RPBE": -6.18, "PBEsol": -5.92}, "initial-state_part_in_r²SCAN_eV": -1.0, "final-state_part_in_r²SCAN_eV": -5.43}], "in_r²SCAN": {"bader_charge_without_and_with_the_hole_e": [1.3, 0.29], "species'_gain_of_bader_electrons_with_the_hole": 1.0, "correction_for_the_hole's_images_already_included_eV": 0.0}}, {"line": "Ru 3d5/2", "atom": "Ru3", "which_is": "surface Ru bonded to 9 Ru, and to O and C of the species", "atoms_like_it_with_itself": 2, "bond_lengths_ang": {"Ru": "2.56 to 2.80", "species O": [2.12], "species C": [2.36]}, "height_over_the_clean_face's_outermost_heavy_atom_ang": 0.0, "binding_energy_eV": {"r²SCAN": 279.87, "RPBE": 279.88, "PBEsol": 279.9}, "shifts": [{"from": "the substrate's own line", "eV": {"r²SCAN": -0.12, "RPBE": -0.11, "PBEsol": -0.09}, "initial-state_part_in_r²SCAN_eV": -0.06, "final-state_part_in_r²SCAN_eV": -0.06}], "in_r²SCAN": {"bader_charge_without_and_with_the_hole_e": [0.2, -0.1], "correction_for_the_hole's_images_already_included_eV": 0.0}}, {"line": "Ru 3d5/2", "atom": "Ru4", "which_is": "surface Ru bonded to 9 Ru, and to C of the species", "atoms_like_it_with_itself": 1, "bond_lengths_ang": {"Ru": "2.62 to 2.75", "species C": [2.08]}, "height_over_the_clean_face's_outermost_heavy_atom_ang": 0.1, "binding_energy_eV": {"r²SCAN": 279.72, "RPBE": 279.72, "PBEsol": 279.72}, "shifts": [{"from": "the substrate's own line", "eV": {"r²SCAN": -0.28, "RPBE": -0.27, "PBEsol": -0.27}, "initial-state_part_in_r²SCAN_eV": -0.27, "final-state_part_in_r²SCAN_eV": -0.01}], "in_r²SCAN": {"bader_charge_without_and_with_the_hole_e": [0.08, -0.23], "correction_for_the_hole's_images_already_included_eV": 0.0}}], "agreement_of_the_functionals": {"shifts_whose_sign_they_agree_on": 3, "shifts_whose_sign_they_disagree_on": 0, "other_shifts_within_0.1_eV_of_zero_in_one_or_more": 1, "their_mean_span": "0.23 eV, or 7% of the shifts' mean size"}, "clean_face's_top_atoms'_binding_energies_in_r²SCAN_eV": ["Ru bonded to 9 Ru, 0.0 Å deep: 279.65", "Ru bonded to 12 Ru, 2.0 Å deep: 280.16"], "structure": {"about": "In Å, with z along the outward normal. The atoms with lines are numbered, and the rest of the species and the slab's nearest atoms follow.", "cell_ang": [[10.788, 0.0, 0.0], [-5.394, 9.343, 0.0], [0.0, 0.0, 19.0]], "atoms": ["O1 0.00 0.00 0.00", "C2 0.96 0.76 -0.42", "Ru3 -0.61 0.05 -2.02", "Ru4 2.13 0.08 -1.99", "O 1.13 1.96 0.00", "Ru 0.78 2.47 -2.03", "Ru -0.59 -1.46 -4.10", "Ru -1.94 0.87 -4.09", "Ru 0.76 0.87 -4.10", "Ru 2.11 -1.46 -4.11", "Ru 3.45 0.87 -4.11", "Ru 3.45 -2.23 -2.05", "Ru 4.79 0.09 -2.05", "Ru -1.96 -2.26 -2.05", "Ru 0.75 -2.28 -2.05", "Ru -3.31 0.10 -2.05", "Ru 3.48 2.45 -2.05", "Ru -1.97 2.45 -2.05"]}, "run_times": ["the ground state of a slab in VASP, in PBEsol and then RPBE and then r²SCAN (67 atoms): 1,511 s on 16 vCPUs (AMD EPYC).", "a core hole of a slab in VASP, in PBEsol and then RPBE and then r²SCAN, 4 runs (67 atoms): 961 to 1,283 s each on 16 vCPUs (AMD EPYC, Intel Xeon)."]}